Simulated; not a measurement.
{"formula": "PdPt2Zn3", "space_group": "P4/mmm", "property": "electron–phonon coupling and superconductivity", "method": {"name": "Harmonic phonons and their coupling to the electrons by linear response in r²SCAN, without spin–orbit coupling, and then the isotropic Eliashberg equations, with an assumed μ* of 0.13, the conventional value (arXiv:cond-mat/9604124), which we take at the phonons' root mean square energy", "program": "dft", "known_error": "In our tests on 39 superconductors it gave 0.3 to 5.5 times the measured transition temperature, and typically 1.3 times, on 20 its λ was typically 1.5 times the value inferred from experiment, and a few metals that hardly superconduct, or don't, got transitions of up to 12 K."}, "notes": ["The mesh of phonons stands for a supercell 11 Å wide. The electrons' smearing of 0.4 eV, with which the phonons were calculated, can hide a weak charge-density wave. For the sums over the Fermi surface, the phonons and their coupling were interpolated onto a much denser mesh.", "With an eighth of the points on the mesh for the Fermi surface, λ comes out within 1%. The full mesh's density of states is within 3% of the converged one. The phonons' own mesh wasn't refined. At q = (0, 0, 0.5), q = (0.5, 0, 0.5) and q = (0.5, 0.5, 0.5) in the reciprocal axes of the cell that is given, where a distortion would double the primitive cell, the phonons are merely interpolated, so an instability there could be missed.", "Spin–orbit coupling is left out, which may matter with Pt.", "A transition temperature of zero means that none was found down to 0.1 K."], "structure": {"cell": {"a": 2.868, "c": 10.259}, "sites": [["Pd", "1a", 0, 0, 0], ["Pt", "2g", 0, 0, 0.3313], ["Zn", "1d", 0.5, 0.5, 0.5], ["Zn", "2h", 0.5, 0.5, 0.1649]], "relaxed_in": "r²SCAN", "starting_structure": "a calculated one from the Alexandria database"}, "values": {"electron_phonon_coupling_lambda": 0.16, "lambda_by_the_element_that_moves": {"Pd": 0.03, "Pt": 0.07, "Zn": 0.06}, "three_lowest_branches_share_of_lambda_percent": 38, "most_strongly_coupled_share_of_the_zone_that_gives_half_of_lambda_percent": 39, "superconducting_temperature_K": 0.0, "superconducting_temperature_at_other_mu_star_K": {"0.10": 0, "0.16": 0}, "superconducting_temperature_anisotropic_K": 0.0, "sommerfeld_coefficient_with_phonon_enhancement_mJ_per_K2_per_mol_of_formula_units": 3.3, "states_of_both_spins_at_fermi_level_per_eV_per_atom": 0.2, "plasma_energy_eV": 7.3, "root_mean_square_fermi_speed_1e6_m_per_s": 1.18, "coupling_weighted_logarithmic_mean_phonon_energy_meV": 12, "coupling_weighted_root_mean_square_phonon_energy_meV": 15, "lambda_times_mean_square_phonon_energy_meV2": 37, "phonon_energy_below_which_half_of_lambda_lies_meV": 12, "highest_phonon_energy_meV": 28}, "ground_state": {"method": "r²SCAN", "program": "dft", "energy_above_hull_meV_per_atom": 5, "magnetic_order": "none"}, "run_times": {"this_property": ["r²SCAN single point, 2 runs (6 atoms): 8 s (128 k-points) and 19 s (1,014 k-points) on 4 vCPUs (Intel Xeon).", "r²SCAN relaxation (6 atoms, 486 k-points, 6 steps): 20 s on 4 vCPUs (Intel Xeon).", "r²SCAN relaxation (6 atoms, 1,014 k-points, 6 steps): 9 s on 16 vCPUs (Intel Xeon).", "r²SCAN DFPT electron–phonon coupling with its ground state, Boltzmann resistivity and Eliashberg equations (6 atoms, 432 k-points, 16-point q-mesh, 8,192-point fine k- and q-mesh): 23 min on 60 vCPUs (Intel Xeon).", "Together these used 23 vCPU-hours."]}}